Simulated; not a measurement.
{"formula": "SrBi2Ta2O9", "space_group": "Aea2", "property": "electronic permittivity and Born charges", "method": {"name": "HSE06 perturbation theory, with the ions held, on the structure from r²SCAN", "program": "dft", "known_error": "In our tests of HSE06 on 19 crystals without moments, the electronic permittivity was typically 2% from the measured one, and at worst 35% too low."}, "notes": ["The indices and the reflectance, at normal incidence, hold well below the gap and above the vibrations, and the polarisability is by Clausius and Mossotti's relation. A single permittivity is a mean over directions, and the single index and the reflectance follow from the mean electronic permittivity. The principal indices are listed lowest first, and the birefringence is their spread.", "Tensors have x along a and y in the plane of a and b, and a Born tensor is that of the atom at its site's listed position, with a row for each direction of the field. An element's sites are numbered in the structure's order.", "The values leave out spin–orbit coupling."], "caution": "Some of these results are doubtful; see the notes after them.", "values": {"electronic_permittivity": 4.79, "refractive_index": 2.19, "principal_refractive_indices": [2.174, 2.19, 2.2], "birefringence": 0.026, "reflectance_below_the_gap": 0.139, "electronic_polarisability_Å3_per_formula_unit": 26.0, "electronic_permittivity_tensor": [[4.79, 0, 0], [0, 4.72, 0], [0, 0, 4.84]], "born_charges_e": [{"site": "Sr", "mean": 2.58, "tensor": [[2.55, 0, 0], [0.02, 2.65, 0], [0, 0, 2.53]]}, {"site": "Bi", "mean": 4.32, "tensor": [[4.44, -0.07, -0.05], [-0.13, 3.74, -0.74], [-0.1, -0.17, 4.78]]}, {"site": "Ta", "mean": 7.57, "tensor": [[7.52, 0.1, 0.13], [0.06, 7.71, -0.35], [-0.16, -0.31, 7.49]]}, {"site": "O1", "mean": -3.09, "tensor": [[-2.02, -0.07, 0], [0.02, -5.22, 0], [0, 0, -2.03]]}, {"site": "O2", "mean": -2.87, "tensor": [[-1.8, -0.16, -0.05], [-0.18, -4.47, 1.08], [-0.05, 0.57, -2.34]]}, {"site": "O3", "mean": -3.04, "tensor": [[-3.74, 0.08, 2.05], [0.11, -1.73, -0.08], [2.05, 0.03, -3.64]]}, {"site": "O4", "mean": -3.03, "tensor": [[-3.65, 0.05, -2.02], [0.09, -1.74, 0.13], [-2.04, 0.06, -3.7]]}, {"site": "O5", "mean": -2.7, "tensor": [[-3.03, 0.81, -0.03], [0.38, -2.22, 0.08], [0.04, 0.07, -2.84]]}]}, "measured": ["Measured on SrBi2Ta2O9 (Cmc21): electronic permittivity 5.3.", "Measured on SrBi2Ta2O9 (Cmc21): refractive index 2.25 (film, at 1064 nm)."], "structure": {"cell": {"a": 5.554, "b": 25.159, "c": 5.585}, "sites": [["Sr", "4a", 0, 0, 0], ["Bi", "8b", 0.0064, 0.2003, 0.1081], ["Ta", "8b", 0.0004, 0.0833, 0.5016], ["O", "4a", 0, 0, 0.4866], ["O", "8b", 0.0113, 0.158, 0.477], ["O", "8b", 0.2385, 0.424, 0.7305], ["O", "8b", 0.2406, 0.0744, 0.7507], ["O", "8b", 0.2455, 0.2501, 0.8035]], "relaxed_in": "r²SCAN", "starting_structure": "a calculated one from the Alexandria database"}, "ground_state": {"method": "r²SCAN", "program": "dft", "energy_above_hull_meV_per_atom": 5, "magnetic_order": "none"}, "notes_on_the_results": {"notes": ["The structure's stability wasn't tested in HSE06. In r²SCAN a vibration at Γ is imaginary, at 49i cm⁻¹.", "The remaining notes are on the crystal's structure and ground state.", "The crystal lies 5 meV per atom above another structure of this formula, a measured one (COD 1525918) in space group Cmc2_1.", "Without spin–orbit coupling, a wide gap in r²SCAN of an oxide of Bi is typically within about 10% of the measured edge of absorption."]}, "run_times": {"this_property": ["HSE06 single point (28 atoms, 24 k-points): 39 s on 16 vCPUs (AMD EPYC).", "HSE06 DFPT permittivity and Born charges with their ground state (28 atoms, 24 k-points): 15 min on 32 vCPUs (AMD EPYC).", "Together these used 8.2 vCPU-hours."]}}